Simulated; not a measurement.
{"step": "CH3CHC* → CH2CHC* + H*", "face": "Al₃Sc(111)", "about": "Part of a network of reactions for the thermal atomic layer deposition of Al3Sc on itself. The slab was cut from the crystal at rev-vdW-DF2's lattice (a = 4.094 Å), and is 7.3 Å thick, with its lowest 50% of atoms held and Al and Sc outermost. In rev-vdW-DF2 it had the lowest surface energy of 9 endings of 5 low-index faces that aren't polar, each in its smallest cell, at chemical potentials midway between those of the film's equilibria with its two neighbouring solids. In rev-vdW-DF2's tests of this slab with Cl, CO and an adatom, a finer k-mesh than the energies' moved an energy of adsorption by up to 0.03 eV (2.3%), a wider cell (where the site was the same) by 0.04 eV (2.8%), and more held layers by 0.11 eV (7.6%), where the percentages are of those energies' mean size.", "method": "Plane-wave PAW DFT in our DFT code. rev-vdW-DF2 made the structures and vibrations, from starts that learned potentials proposed, and r²SCAN+rVV10, optB88-vdW and RPBE are single points on those structures. optB88-vdW is close kin to rev-vdW-DF2, so their agreement shows little, and RPBE has no dispersion, so it binds large fragments too weakly. A star marks what is adsorbed. Each fragment is alone in its cell on a clean face, where a film that grows is crowded and rough. Energies are electronic, with no zero-point energy unless they say so. The slab is Al48Sc16, with its lowest 32 atoms held, in a cell of 1.16 nm² by 25 Å, with a dipole correction. Its k-mesh is 2×2 shifted for structures and 3×3 shifted for energies, which are extrapolated from a Gaussian smearing of 0.2 eV. Each energy had a search for lower electronic states. rev-vdW-DF2's also tested for a magnet, and the other methods have spin only where it found one. Wavenumbers are with the slab held still, so by the reduced mass the stretch of a bond to one of its atoms is too low, by up to about half where that atom is much the lighter. Reactants and products are each at their lowest found, and apart, from runs that aren't among those timed here. Atoms count as bonded within 1.22 times the sum of their covalent radii plus 0.1 Å, and hollows of different stacking aren't told apart.", "search": "The learned potential PET-MAD began 18 scans and 40 guesses with the bonds half made, and refined the lowest, which it also tried at 24 other places. Another learned potential climbed from 32 copies of the lowest tops. DFT tried 2 of the lowest paths, and a lower one may exist. Moves between sites and conformers are taken to be faster than the step. One calculator jumped between all these structures, which is the likely cause of any warning on its trajectory's energy.", "known_errors": ["Against 15 barriers of small molecules on Ru, Rh, Ir and NiAl, derived from measurements (three are those of functionals that match molecular beams, one of them RPBE), the mean absolute error was 0.41 eV (46% of the mean size) in rev-vdW-DF2, 0.50 (55%) in r²SCAN+rVV10, 0.35 (39%) in optB88-vdW and 0.16 (18%) in RPBE. On average rev-vdW-DF2 put the 7 from the gas 0.56 eV (77%) too low, the 5 splittings on the surface 0.29 eV (31%) too low and the 3 recombinations 0.28 eV (22%) too high. In rev-vdW-DF2, 29 differences between them of over 0.2 eV (0.87 on average) were 58% off, and 86% had the right sign. So rev-vdW-DF2 missed our pass mark (0.2 eV and 25%, with differences under 50% off and 85% right in sign). RPBE met it. Trends between faces are barely tested. No measured case had a halogen, a precursor or a large ligand, or was on Mo or a silicide.", "A random 162 steps were searched again on PET-MAD alone, about three times as hard and from another seed. In rev-vdW-DF2 its top was over 0.1 eV lower (about 14% of a typical barrier) in 24, and that much higher in 11. Only 10 of the lower ones were converged saddles that lead to the products, and those were at most 0.5 eV lower.", "As a test of the program alone, VASP made r²SCAN+rVV10 single points on the same structures for 1099 steps of smaller fragments without spin. Its barriers differed from our DFT code's by a mean 0.004 eV (0.6% of their mean size), and by at most 0.03."], "outcome": "The top is a saddle that was converged on DFT's forces, with a negative curvature along its mode. DFT relaxations from its two sides gave the structures before and after it. Those could stop at 0.05 eV/Å, so either may be a shelf and no true minimum.", "top_above_the_reactants_eV": {"rev-vdW-DF2": 0.71, "r²SCAN+rVV10": 0.78, "optB88-vdW": 0.74, "RPBE": 0.94, "range": "0.23 eV, 29% of their mean size (0.07 eV without RPBE)"}, "reaction_energy_eV": {"rev-vdW-DF2": 0.24, "r²SCAN+rVV10": 0.24, "optB88-vdW": 0.25, "RPBE": 0.52, "range": "0.28 eV, 90% of their mean size (0.01 eV without RPBE)", "signs": "agree"}, "rates": {"about": "By transition-state theory, at kT/h over the highest in free energy of the top and the two sides, with no tunnelling, diffusion or count of equivalent paths. Where two fragments meet, a constant is per site, and is to be multiplied by both coverages. The adsorbate's atoms vibrate harmonically on a rigid slab, with imaginary modes and those under 50 cm⁻¹ raised to that, which understates the entropy of what is loosely bound.", "°C": [200, 300, 400], "forward": {"rev-vdW-DF2_zero_point_change_to_the_top_eV": -0.15, "rev-vdW-DF2_prefactor_over_the_top_at_300_°C_per_s": "7.8e+11", "log10_rate_constant_per_s": {"rev-vdW-DF2": [5.9, 6.9, 7.7], "r²SCAN+rVV10": [5.2, 6.4, 7.2], "optB88-vdW": [5.5, 6.7, 7.5], "RPBE": [3.4, 4.9, 6.0], "range": [2.5, 2.0, 1.7], "range_without_RPBE": [0.7, 0.5, 0.5]}}, "backward": {"rev-vdW-DF2_zero_point_change_to_the_top_eV": 0.0, "rev-vdW-DF2_prefactor_over_the_top_at_300_°C_per_s": "1.0e+13", "log10_rate_constant_per_s": {"rev-vdW-DF2": [7.9, 8.8, 9.5], "r²SCAN+rVV10": [7.2, 8.2, 9.0], "optB88-vdW": [7.7, 8.7, 9.4], "RPBE": [8.4, 9.3, 9.9], "range": [1.2, 1.1, 0.9], "range_without_RPBE": [0.7, 0.6, 0.5]}}}, "in_rev-vdW-DF2": {"apart": {"CH3CHC*": "C to 2 Al and 1 Sc", "CH2CHC*": "C to 2 Al and 1 Sc; C to 1 Sc; C to 1 Al and 1 Sc", "H*": "H to 2 Al and 1 Sc"}, "along_the_path": {"before": {"eV_against_the_top_on_the_structures_mesh": -0.65, "parting_C4–H5_Å": 1.1, "bonded": "C to 2 Al and 1 Sc"}, "top": {"eV_against_the_top_on_the_structures_mesh": 0.0, "parting_C4–H5_Å": 1.62, "bonded": "C to 2 Al and 1 Sc; C to 1 Sc (×2); H to 1 Al and 1 Sc"}, "after": {"eV_against_the_top_on_the_structures_mesh": -0.15, "parting_C4–H5_Å": 2.31, "bonded": "C to 2 Al and 1 Sc; C to 1 Sc (×2); H to 1 Al and 1 Sc"}}, "at_the_top": {"bonds_to_the_slab_Å": {"C1–Al(s)": [1.98, 2.01], "C1–Sc(s)": [2.27], "C2–Sc(s)": [2.39], "C4–Sc(s)": [2.59], "H5–Al(s)": [1.92], "H5–Sc(s)": [1.99]}, "own_bonds_Å": {"C1–C2": 1.41, "C2–H3": 1.1, "C2–C4": 1.42, "C4–H6": 1.09, "C4–H7": 1.09}, "bader_charge_e": -2.22, "bader_charges_e": {"C1": -1.57, "C2": -0.11, "H3": 0.02, "C4": -0.14, "H5": -0.49, "H6": 0.04, "H7": 0.03}, "work_function_eV": {"clean": 4.43, "with_it": 4.25}, "d_band_centre_of_the_bonded_atoms_when_clean_eV": 1.95, "largest_move_of_a_slab_atom_Å": 0.25, "wavenumbers_cm-1": "872i 118 229 301 309 388 405 525 596 820 915 997 1051 1150 1236 1304 1378 1430 2961 3000 3087", "structure_Å": "C1 0.00 0.00 1.23; C2 0.95 -0.38 2.19; H3 1.59 0.39 2.65; C4 1.33 -1.72 2.47; H5 2.19 -2.42 1.29; H6 2.09 -1.90 3.24; H7 0.56 -2.50 2.41; Sc(s) 1.59 -1.04 -0.02; Al(s) -1.38 -0.97 0.13; Al(s) 0.08 1.63 0.11; Al(s) 3.07 -3.49 -0.04"}}, "run_times": ["a search for a fragment's poses with the learned potential PET-MAD (71 atoms): 470 s on 16 vCPUs (AMD EPYC).", "a search for a step's saddles with the learned potential PET-MAD (71 atoms): 1,154 s on 16 vCPUs (AMD EPYC).", "rev-vdW-DF2 search for a saddle and its ends in our DFT code, with the learned potential PET-MAD choosing the steps (71 atoms): 332 s on 16 vCPUs (AMD EPYC).", "rev-vdW-DF2 relaxation of a slab in our DFT code (64 atoms): 17 s on 16 vCPUs (AMD EPYC).", "rev-vdW-DF2 single point on a slab in our DFT code, with a search for lower electronic states, 3 runs (64 to 71 atoms): 14 to 126 s each on 16 vCPUs (AMD EPYC).", "r²SCAN+rVV10 single point on a slab in our DFT code, with a search for lower electronic states, 2 runs (64 to 71 atoms): 59 to 124 s each on 16 vCPUs (AMD EPYC).", "optB88-vdW single point on a slab in our DFT code, with a search for lower electronic states, 2 runs (64 to 71 atoms): 23 to 35 s each on 16 vCPUs (AMD EPYC).", "RPBE single point on a slab in our DFT code, with a search for lower electronic states, 2 runs (64 to 71 atoms): 12 to 29 s each on 16 vCPUs (AMD EPYC).", "searches for saddles and their ends with a learned potential, and not DFT (71 atoms): 16 s on one shared H100.", "rev-vdW-DF2 force constants of an adsorbate by finite differences in our DFT code, 2 runs (71 atoms): 207 to 390 s each on 16 vCPUs (AMD EPYC)."]}